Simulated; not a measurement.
{"formula": "Tl4PbTe3", "space_group": "I4/mcm", "property": "relaxed structure and ground state", "method": {"name": "r²SCAN+D3", "program": "dft", "in_general": "The crystal is relaxed with density functional theory in a plane-wave PAW code, using r²SCAN+D3, with spin. That is r²SCAN, a meta-GGA functional, with the D3(BJ) correction for dispersion forces. DFT starts from a learned potential's guess (PET-MAD or PET-OMat) where that lies near the starting structure, and from the starting structure too where the guess goes far. A few collinear magnetic orders are tried wherever a moment survives, and the relaxation keeps the starting symmetry unless such an order lowers it. All this is at 0 K, for perfectly ordered crystals, without zero-point energy, spin–orbit coupling or a Hubbard U. D3 adds an attraction between pairs of atoms, whose strength goes by their elements and their numbers of neighbours. It is used with Becke–Johnson damping and without its three-body term. D4 has one, but its pair terms differ too, since they depend on charges and have other fitted numbers. In the binding between layers, chains or molecules, that difference outweighed the triples in about half of 38 crystals that we compared. For some elements the pairs' strength can change abruptly with the number of neighbours, which put steps of up to 75 meV per atom in the energies of their measured crystals as we scaled the cells. Such steps turned up with Cr, Mn, Fe, Co, Ni, Ge, Mo, Tc, Ru, Pd, In, Sn, W, Re, Tl and Pb, though seldom with some of them.", "caveats": ["Spin–orbit coupling, which is left out, may narrow or close this gap. In our tests on 186 insulators with lead, pooled over methods from PBE and r²SCAN to hybrids and G₀W₀, it took 0.3 eV off the gap in the median, and up to 1.4."]}, "notes": ["The dispersion term of r²SCAN+D3 can change abruptly with an atom's number of neighbours. As we scaled measured crystals' cells, this put steps of up to 6 meV per atom in the energies of some with Tl, and of up to 6 meV per atom in the energies of some with Pb. We didn't check this crystal or its elements' references for such a step. One could make its cell and energy wrong."], "structure": {"cell": {"a": 8.881, "c": 13.173}, "sites": [["Tl", "16l", 0.146, 0.646, 0.1601], ["Pb", "4c", 0, 0, 0], ["Te", "4a", 0, 0, 0.25], ["Te", "8h", 0.3352, 0.8352, 0]], "relaxed_in": "r²SCAN+D3", "starting_structure": "a measured one from the Crystallography Open Database", "before_relaxation": {"space_group": "I4/mcm", "cell": {"a": 8.849, "c": 13.059}, "sites": [["Tl", "16l", 0.1476, 0.6476, 0.162], ["Pb", "4c", 0, 0, 0], ["Te", "4a", 0, 0, 0.25], ["Te", "8h", 0.336, 0.836, 0]]}}, "values": {"volume_Å3_per_atom": 32.47, "density_g_per_cm3": 9.0, "formation_energy_eV_per_atom": -0.4, "band_gap_eV": 0.4, "least_direct_gap_eV": 0.4, "magnetic_order": "none"}, "measured": ["Measured at an unlisted temperature: a = 8.849 Å and c = 13.059 Å (Inorganic Materials (USSR) 24, 1265, 1988; COD 1539243). The relaxed volume is 1.6% larger. In the measured cell, the relaxed fractional coordinates put every atom within 0.04 Å of its measured place."], "notes_on_the_results": {"notes": ["Relaxed Tl₄PbTe₃: space group I4/mcm, 16 atoms in the primitive cell, 32.47 Å³ per atom, 9.00 g/cm³", "Neighbours: Tl has 5 Te (1 at 3.18, 2 at 3.48 and 2 at 3.60 Å) and 4 Tl (2 at 3.51, 1 at 3.53 and 1 at 3.67 Å). Pb has 6 Te (2 at 3.29 and 4 at 3.32 Å) [PbTe₆ octahedron]. Te1 has 2 Pb at 3.29 Å and 8 Tl at 3.60 Å. Te2 has 6 Tl (2 at 3.18 and 4 at 3.48 Å) and 2 Pb at 3.32 Å.", "Formation energy: −0.400 eV per atom, from hcp Tl (space group P6_3/mmc), fcc Pb (space group Fm-3m) and trigonal Te (space group P3_121).", "Magnetism: no moments survive from a start with parallel spins.", "Band gap (r²SCAN+D3): 0.40 eV, direct, at Γ. Spin–orbit coupling, which is left out, may narrow or close this gap. In our tests on 186 insulators with lead, pooled over methods from PBE and r²SCAN to hybrids and G₀W₀, it took 0.3 eV off the gap in the median, and up to 1.4."]}, "run_times": {"this_calculation": ["r²SCAN+D3 single point, 3 runs (16 atoms): from 9 s (3×3×3 k-mesh, light settings) to 21 s (16 k-points, spin-polarised) on 4 vCPUs (Intel Xeon), summing to 45 s.", "r²SCAN+D3 relaxation, 2 runs (16 atoms, 75 k-points): 12 s (2 steps) and 13 s (6 steps) on 16 vCPUs (AMD EPYC).", "r²SCAN+D3 single point with band energies (16 atoms, 75 k-points, bands at 34 k-points): 14 s on 16 vCPUs (AMD EPYC).", "r²SCAN+D3 single point with band energies (16 atoms, 75 k-points, bands at 3 k-points): 24 s on 4 vCPUs (Intel Xeon).", "s-dftd3, D3 dispersion energies at several volumes (16 atoms): 1 s on 4 vCPUs (AMD EPYC).", "Together these used 15 vCPU-minutes."]}}